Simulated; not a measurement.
{"formula": "YSc(AsO4)2", "space_group": "I-4m2", "property": "spin–orbit splittings at the band edges", "method": {"name": "r²SCAN with spin–orbit coupling", "program": "dft", "known_error": "In our tests on 11 semiconductors with no atom heavier than tellurium, r²SCAN's split-off energies were typically 5% under the measured ones (in Carrier and Wei, arXiv:cond-mat/0403409), while its gaps are usually too narrow, and its spin splittings have had only one test against measurement (Sakano et al., arXiv:1205.3005)."}, "notes": ["The bands, and so the gap, were made self-consistent with spin–orbit coupling, with no atom moved.", "Coordinates of k are in the reciprocal axes of the conventional cell.", "The remaining notes are on the crystal's structure and ground state.", "The gap in r²SCAN is typically 20 to 30% too narrow, by our tests."], "structure": {"cell": {"a": 6.917, "c": 6.192}, "sites": [["Y", "2a", 0, 0, 0], ["Sc", "2c", 0, 0.5, 0.25], ["As", "2b", 0, 0, 0.5], ["As", "2d", 0, 0.5, 0.75], ["O", "8i", 0.1878, 0, 0.6749], ["O", "8i", 0.3205, 0, 0.0669]], "relaxed_in": "r²SCAN", "starting_structure": "a calculated one from the Alexandria database"}, "values": {"r²SCAN_gap_without_the_coupling_eV": 4.65, "r²SCAN_gap_with_the_coupling_eV": 4.65, "valence_top_at": "near k = (0, 0, 0.17)", "conduction_bottom_at": "Γ", "valence_spin_splitting_meV": 0, "conduction_spin_splitting_meV": 0, "conduction_spin_splitting_coefficient_α_eV_Å": "under 0.05"}, "ground_state": {"method": "r²SCAN", "program": "dft", "energy_above_hull_meV_per_atom": 19, "magnetic_order": "none"}, "notes_on_the_results": {"notes": ["Without the coupling, neither edge is a threefold level that lies clear of the other bands, so no split-off energy is given.", "Spins at the valence edge: the band's two branches lie within 1 meV of each other. The edge lies 0.169 Å⁻¹ from Γ, where time reversal makes them meet, and 2.6 meV higher than the band there. That is more than the splitting, so the edge has been moved by something else, and no linear coefficient describes it.", "Spins at the conduction edge: the band's two branches lie within 1 meV of each other. Near Γ they have no splitting that is linear in k, or one with a coefficient under 0.05 eV Å."]}, "run_times": {"this_property": ["r²SCAN+SOC single point with band energies (12 atoms, 4×4×4 k-mesh, with a search for the band edges over many further k-points): 15 s on 16 vCPUs (AMD EPYC)."]}}